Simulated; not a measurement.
{"formula": "K3YV2O8", "space_group": "P-3m1", "property": "Seebeck coefficient against doping and temperature", "of": {"carriers": "holes"}, "method": {"name": "Boltzmann equation at a constant relaxation time, on HSE06's bands with spin–orbit coupling, as our own script fitted them to its levels and r²SCAN's", "program": "The DFT code and BoltzTraP2 26.3.1", "known_error": "In our only tests with gaps over 1 eV in r²SCAN, on three oxides and TiCoSb, whose gaps reach 2.2 eV, it fell short of all 14 measured coefficients, typically by a third."}, "notes": ["BoltzTraP2 interpolated the bands from 109 k-points that symmetry leaves distinct, and misses further points near the edges by about 3 meV.", "Each mass is that of one parabolic band with as many holes and the same conductivity or Seebeck coefficient.", "The values without an axis are for grains of all orientations side by side.", "While one sign of carrier conducts, the coefficient depends on how the relaxation time changes with energy, and not on its length. The second set of values has scattering in proportion to the density of states, which in doped crystals missed measurements by more, nearly always falling short, and sometimes had the wrong sign.", "Doping only moves the Fermi level in the static crystal's bands, which is crude at 10²¹ per cm³. Phonon drag and polarons are left out, and whether the crystal can be so doped or so heated isn't calculated.", "The remaining notes are on the crystal's structure and ground state.", "A real form can lie above another if it is made at high pressure or temperature. DFT can also misrank two forms, as r²SCAN puts rutile above anatase, and hcp Co above bcc.", "In a chromate or an alkali metal's vanadate, the gap in r²SCAN can be too wide, as four were by 15 to 23% in our tests."], "caution": "Some of these results are doubtful; see the notes after them.", "values": {"net_doping_per_cm3": [1e+18, 1e+19, 1e+20, 1e+21], "seebeck_coefficient_microvolt_per_K": {"300 K": [761, 562, 365, 171], "600 K": [820, 621, 423, 225], "900 K": [852, 654, 455, 257]}, "seebeck_coefficient_with_scattering_by_density_of_states_microvolt_per_K": {"300 K": [714, 515, 319, 136], "600 K": [793, 595, 397, 202], "900 K": [835, 637, 438, 242]}, "seebeck_coefficient_by_axis_microvolt_per_K": {"a": {"300 K": [764, 566, 368, 175], "600 K": [825, 627, 428, 231], "900 K": [858, 659, 461, 263]}, "c": {"300 K": [753, 555, 357, 162], "600 K": [806, 607, 409, 210], "900 K": [836, 638, 439, 240]}}, "conductivity_over_relaxation_time_1e18_per_ohm_m_s": {"300 K": [0.009, 0.09, 0.89, 8.4], "600 K": [0.0067, 0.067, 0.66, 6.3], "900 K": [0.0052, 0.052, 0.52, 4.9]}, "conductivity_over_relaxation_time_by_axis_1e18_per_ohm_m_s": {"a": {"300 K": [0.0094, 0.094, 0.94, 8.9], "600 K": [0.0072, 0.072, 0.72, 6.9], "900 K": [0.0058, 0.058, 0.58, 5.5]}, "c": {"300 K": [0.0081, 0.081, 0.81, 7.4], "600 K": [0.0055, 0.055, 0.55, 5.1], "900 K": [0.004, 0.04, 0.4, 3.7]}}, "fermi_level_below_the_valence_band_top_eV": {"300 K": [-0.17, -0.11, -0.05, 0.02], "600 K": [-0.39, -0.27, -0.15, -0.03], "900 K": [-0.63, -0.46, -0.28, -0.09]}, "conductivity_mass_in_electron_masses": {"300 K": [3.1, 3.1, 3.2, 3.3], "600 K": [4.2, 4.2, 4.3, 4.5], "900 K": [5.4, 5.4, 5.4, 5.7]}, "seebeck_mass_in_electron_masses": {"300 K": [7.9, 7.9, 7.9, 7.4], "600 K": [6.2, 6.2, 6.2, 5.9], "900 K": [5.4, 5.4, 5.3, 5.2]}, "highest_power_factor_over_relaxation_time_1e10_W_per_m_K2_s": {"300 K": 25, "600 K": 32, "900 K": 33}, "doping_at_that_power_factor_per_cm3": {"300 K": 1e+21, "600 K": 1e+21, "900 K": 1e+21}, "seebeck_coefficient_at_that_power_factor_microvolt_per_K": {"300 K": 174, "600 K": 225, "900 K": 257}, "gap_of_these_bands_eV": 4.97}, "structure": {"cell": {"a": 5.919, "c": 7.523}, "sites": [["K", "1a", 0, 0, 0], ["K", "2d", "1/3", "2/3", 0.3178], ["Y", "1b", 0, 0, 0.5], ["V", "2d", "1/3", "2/3", 0.7608], ["O", "2d", "1/3", "2/3", 0.9794], ["O", "6i", 0.1751, 0.8249, 0.679]], "relaxed_in": "r²SCAN", "starting_structure": "a measured one from the Crystallography Open Database"}, "ground_state": {"method": "r²SCAN", "program": "dft", "energy_above_hull_meV_per_atom": 6, "magnetic_order": "none"}, "notes_on_the_results": {"notes": ["The bands are r²SCAN's, corrected by a fit to HSE06's own levels at 37 k-points. Near the edges the fit misses a point that is left out of it by about 5 meV, on average.", "The bands have a gap of 4.97 eV, against a gap of 3.79 eV in r²SCAN with spin–orbit coupling.", "Within 0.3 eV of their top, the valence bands have maxima at M (3 valleys), at A (one valley, 0.07 eV lower), at A (one valley, 0.13 eV lower) and at Γ (one valley, shared by 2 bands, 0.21 eV lower). Valleys with a barrier of under 15 meV between them count as one.", "The highest power factor is sought among the dopings of 10¹⁷ to 10²¹ per cm³ that give the coefficient the carriers' own sign, and leave the Fermi level within 0.5 eV of the gap. At 600 and 900 K it is still rising at one of those limits.", "The remaining notes are on the crystal's structure and ground state.", "The crystal lies 6 meV per atom above another structure of this formula, one built by analogy with a form of K₃NdV₂O₈, in space group P2_1/m."]}, "run_times": {"this_property": ["r²SCAN+SOC single point with band energies, 4 runs (14 atoms, 48 k-points): from 6 s (bands at 6 k-points) to 26 s (bands at 101 k-points) on 16 vCPUs (AMD EPYC), summing to 56 s.", "Gaussian-process model of a hybrid's correction to the bands, 3 runs: 1 to 2 s each on 4 vCPUs (AMD EPYC), summing to 4 s.", "HSE06+SOC single point with band energies, 2 runs (14 atoms, 18 k-points, light settings): 1.9 min (bands at 13 k-points) and 2.8 min (bands at 18 k-points) on 16 vCPUs (AMD EPYC).", "BoltzTraP2, band interpolation and Boltzmann transport (14 atoms, 11 bands, 109 irreducible k-points): 5 s on 4 vCPUs (AMD EPYC).", "BoltzTraP2, band interpolation and search for valleys (14 atoms, 11 bands, 109 irreducible k-points): 2 s on 4 vCPUs (AMD EPYC).", "Together these used 91 vCPU-minutes."]}}